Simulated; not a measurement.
{"formula": "Ga2TeSe4", "space_group": "I4/m", "property": "phonon spectrum", "method": {"name": "harmonic phonons by finite displacements in r²SCAN+rVV10", "program": "The DFT code for the forces and phonopy 4.13 for the interpolation, with our own scripts for the force constants and sums", "known_error": "In our tests of r²SCAN on insulators without moments, the highest optical frequency at Γ, without any longitudinal shift, was typically 1.3% from the measured one (91 crystals) and the entropy at 298 K 1.2% (62), with nine in ten within about 6 and 4%, but one soft polar mode was 30% too low."}, "notes": ["The force constants are from frozen waves at 4 distinct wavevectors, on a superlattice that is at least 12 Å across.", "The LO–TO splitting is from Born charges and ε∞ found by perturbation theory with r²SCAN.", "The sums over the modes are given whether or not the crystal survives to each temperature, and leave out anharmonicity and thermal expansion.", "An instability between the calculated wavevectors could be missed, as could a weak one to a uniform strain.", "The Debye temperature is that of a Debye spectrum with the same mean frequency, and can lie far from the usual one, which rests on the sound waves.", "The dispersion's lines are in the reciprocal axes of the conventional cell, and run from Γ up to the wave that doubles the primitive cell. A point with * is interpolated, which is least sure for the lowest branches, and can make a real mode imaginary. At ζ = 0 the longitudinal modes have their shift for that direction.", "Wavevectors q are in the reciprocal axes of the conventional cell.", "The values leave out spin–orbit coupling.", "The remaining notes are on the crystal's structure and ground state.", "The gap in r²SCAN+rVV10 is typically 20 to 30% too narrow, by our tests."], "values": {"has_imaginary_modes": false, "highest_frequency_cm-1": 296, "optical_frequencies_at_gamma_cm-1": [84, 84, 91, 91, 105, 120, 120, 127, 130, 163, 170, 204, 211, 211, 233, 238, 238, 289], "frequencies_at_zone_boundary_cm-1": {"q = (1/2, 0, 1/2)": [44, 51, 69, 70, 79, 86, 94, 102, 108, 123, 134, 137, 146, 192, 193, 210, 215, 245, 256, 262, 273], "q = (1/2, 1/2, 0)": [48, 50, 61, 67, 70, 79, 84, 106, 110, 143, 145, 147, 167, 169, 202, 212, 216, 231, 250, 265, 280], "q = (0, 0, 1)": [55, 55, 72, 73, 73, 76, 76, 94, 123, 126, 126, 137, 166, 180, 207, 207, 207, 236, 254, 254, 296]}, "dispersion_cm-1": {"(ζ, 0, 0)": {"ζ = 0": [0, 0, 0, 84, 84, 91, 94, 105, 120, 127, 130, 157, 163, 170, 204, 211, 211, 233, 238, 260, 289], "ζ = 1/4*": [21, 26, 35, 77, 84, 85, 87, 107, 118, 127, 134, 152, 168, 171, 204, 210, 213, 233, 242, 263, 287], "ζ = 1/2*": [40, 48, 56, 70, 71, 78, 86, 105, 118, 126, 136, 149, 169, 174, 204, 207, 214, 233, 247, 265, 286], "ζ = 3/4*": [52, 58, 63, 70, 72, 73, 82, 99, 121, 127, 130, 142, 166, 178, 206, 206, 210, 235, 252, 259, 292], "ζ = 1": [55, 55, 72, 73, 73, 76, 76, 94, 123, 126, 126, 137, 166, 180, 207, 207, 207, 236, 254, 254, 296]}, "(ζ, ζ, 0)": {"ζ = 0": [0, 0, 0, 84, 84, 91, 94, 105, 120, 127, 130, 157, 163, 170, 204, 211, 211, 233, 238, 260, 289], "ζ = 1/8*": [19, 19, 23, 81, 83, 87, 90, 107, 116, 132, 133, 156, 164, 171, 204, 211, 212, 233, 241, 260, 288], "ζ = 1/4*": [34, 35, 43, 76, 79, 82, 82, 109, 111, 138, 138, 153, 165, 171, 203, 211, 214, 232, 245, 262, 285], "ζ = 3/8*": [44, 46, 56, 71, 72, 78, 83, 107, 110, 142, 142, 150, 167, 170, 203, 211, 215, 231, 249, 264, 281], "ζ = 1/2": [48, 50, 61, 67, 70, 79, 84, 106, 110, 143, 145, 147, 167, 169, 202, 212, 216, 231, 250, 265, 280]}, "(0, 0, ζ)": {"ζ = 0": [0, 0, 0, 84, 84, 91, 91, 107, 120, 120, 127, 130, 163, 170, 204, 211, 211, 238, 238, 269, 289], "ζ = 1/4*": [21, 21, 50, 81, 81, 92, 92, 109, 119, 119, 121, 132, 141, 187, 202, 211, 211, 241, 241, 272, 283], "ζ = 1/2*": [39, 39, 74, 74, 83, 92, 92, 98, 118, 118, 119, 128, 138, 196, 198, 210, 210, 246, 246, 268, 282], "ζ = 3/4*": [51, 51, 68, 68, 78, 87, 87, 92, 122, 122, 124, 133, 152, 188, 204, 208, 208, 247, 251, 251, 292], "ζ = 1": [55, 55, 72, 73, 73, 76, 76, 94, 123, 126, 126, 137, 166, 180, 207, 207, 207, 236, 254, 254, 296]}}, "density_of_states": {"bin_width_cm-1": 20, "percent_of_modes": [0, 2, 9, 13, 11, 8, 11, 7, 3, 6, 12, 2, 9, 5, 3]}, "mean_frequency_cm-1": 147, "mean_frequency_by_element_cm-1": {"Ga": 174, "Te": 94, "Se": 147}, "debye_temperature_of_the_mean_frequency_K": 282, "widest_gap_cm-1": 14, "branch_groups": [{"branches": 17, "range_cm-1": [0, 217], "kinetic_energy_percent": {"Se": 61, "Ga": 21, "Te": 17}}, {"branches": 4, "range_cm-1": [231, 296], "kinetic_energy_percent": {"Ga": 59, "Se": 39}}], "zero_point_energy_meV_per_atom": 27.3, "vibrational_free_energy_meV_per_atom": {"50 K": 26, "100 K": 21, "200 K": -2, "298 K": -36, "600 K": -183, "1000 K": -439}, "vibrational_entropy_J_per_K_mol_atoms": {"50 K": 5.4, "100 K": 14.6, "200 K": 28.6, "298 K": 37.8, "600 K": 54.8, "1000 K": 67.4}, "isochoric_heat_capacity_J_per_K_mol_atoms": {"50 K": 9.3, "100 K": 17.2, "200 K": 22.4, "298 K": 23.7, "600 K": 24.6, "1000 K": 24.8}, "isochoric_specific_heat_at_298_K_J_per_g_K": 0.285, "mean_on_site_force_constant_N_per_m": {"Ga": 154, "Te": 79, "Se": 121}, "rms_displacement_along_one_axis_at_298_K_Å": {"Ga": 0.106, "Te": 0.11, "Se": 0.104}, "rms_displacement_along_one_axis_at_0_K_Å": {"Ga": 0.045, "Te": 0.041, "Se": 0.044}, "rms_displacement_by_axis_at_298_K_Å": {"Ga": {"c": 0.086, "perpendicular to c": 0.115}, "Te": {"c": 0.096, "perpendicular to c": 0.116}, "Se": {"c": 0.1, "perpendicular to c": 0.107}}}, "structure": {"cell": {"a": 7.509, "c": 6.402}, "sites": [["Ga", "4d", 0, 0.5, 0.25], ["Te", "2a", 0, 0, 0], ["Se", "8h", 0.1769, 0.3329, 0]], "relaxed_in": "r²SCAN+rVV10", "starting_structure": "a calculated one, made by putting other elements into a structure from the Materials Project or the Crystallography Open Database and relaxing it with the learned potential PET-OMat"}, "ground_state": {"method": "r²SCAN+rVV10", "program": "dft", "energy_above_hull_meV_per_atom": 0, "magnetic_order": "none"}, "notes_on_the_results": {"notes": ["The optical frequencies at Γ are without the shift of the longitudinal modes, which takes none above the highest.", "The zone's boundary is listed only where a wave doubles the cell. The softest mode there has 47% of its kinetic energy on Se, 37% on Te and 16% on Ga, and moves the atoms mostly perpendicular to c. Te moves furthest."]}, "run_times": {"this_property": ["r²SCAN+rVV10 single point, 9 runs (7 atoms, 128 k-points): 9 to 22 s each on 4 vCPUs (AMD EPYC), summing to 2.5 min.", "r²SCAN+rVV10 single point, 23 runs (14 atoms, 64 k-points): 12 to 18 s each on 16 vCPUs (AMD EPYC), summing to 5.6 min.", "r²SCAN DFPT permittivity and Born charges with their ground state (7 atoms, 96 k-points, further k-points of its own for the field's response): 13 s on 16 vCPUs (AMD EPYC).", "phonopy, phonon spectrum and thermal properties from given force constants (7 atoms): 3 s on 4 vCPUs (Intel Xeon).", "phonopy, phonon density of states from given force constants (7 atoms): 2 s on 4 vCPUs (Intel Xeon).", "phonopy, phonon dispersion from given force constants (7 atoms): 1 s on 4 vCPUs (Intel Xeon).", "Together these used 1.7 vCPU-hours."]}}